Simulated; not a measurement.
{"formula": "Rb2ZnH4", "space_group": "Pnma", "property": "point defect", "of": {"defect": "Ce on Zn's site"}, "method": {"name": "r²SCAN supercell at one k-point, searched from several starting structures in PBEsol, corrected for its size, and set against HSE06's band edges", "program": "VASP 6.6.1, with our DFT code for the band edges and the permittivity, and pydefect 0.10.1 for the correction", "known_error": "Levels of a 4f shell weren't checked against measurement, but in r²SCAN Eu's lay 1.1 and 2.9 eV nearer the valence band, in two crystals, than an empirical model of spectra puts them; formation energies were 0.5 eV off for Schottky and Frenkel pairs, nearly all in halides, and a like calculation of neutral oxygen vacancies was 0.8 eV off."}, "notes": ["Charges from +2 to −4 were calculated, in a supercell of 56 atoms whose images lie 10.1 Å apart. There, at one mean-value k-point, away from Γ, VASP relaxed 41 defect structures with PBEsol, and then, with r²SCAN, the best at each charge that the defect held. A relaxation stops, often at its first step in the second functional, once it is predicted to gain under 4 meV more in the first or 8 meV in the second, and that gain is counted. One that runs out of steps may have up to 50 meV left. The size correction (after Kumagai and Oba) uses a static permittivity of 6.5 to 7.2 by axis.", "Each charge's spin was chosen at a k-point that splits degenerate levels, and in PBEsol unless another came close there, so a higher one may be the true one. Only the nearest neighbours are listed, so longer bonds may be left out.", "The remaining notes are on the crystal's structure and ground state.", "The gap in r²SCAN is typically 20 to 30% too narrow, by our tests."], "caution": "Some of these results are doubtful; see the notes after them.", "structure": {"cell": {"a": 8.142, "b": 5.997, "c": 10.55}, "sites": [["Rb", "4c", 0.0172, 0.25, 0.185], ["Rb", "4c", 0.3407, 0.25, 0.9045], ["Zn", "4c", 0.2578, 0.25, 0.5825], ["H", "4c", 0.1949, 0.25, 0.4337], ["H", "4c", 0.459, 0.25, 0.5937], ["H", "8d", 0.1835, 0.0261, 0.652]], "relaxed_in": "r²SCAN", "starting_structure": "a calculated one from the Materials Project"}, "values": {"stable_charges": null, "transition_levels": null, "formation_energy_with_fermi_level_at_valence_band_top_eV": null, "formation_energy_with_fermi_level_in_mid_gap_eV": null}, "ground_state": {"method": "r²SCAN", "program": "our DFT code", "energy_above_hull_meV_per_atom": 0, "magnetic_order": "none"}, "notes_on_the_results": {"notes": ["The band edges are HSE06's, by our DFT code, 5.2 eV apart. Aligned by the mean electrostatic potential, HSE06's valence-band top lies 0.47 eV below r²SCAN's, and its conduction-band bottom 0.14 eV above r²SCAN's, whose gap is 4.58 eV with the supercell's settings. Unless it is said below, a deep level stays put while those edges move, so its depth changes by that edge's shift.", "The defect's levels aren't settled, since at a charge of −2 a run didn't finish or didn't settle, and at a charge of +2 the whole cell rearranged. Started from the same rearrangement, the perfect supercell gains nothing that matters in PBEsol, so the rearrangement is the defect's own, and reaches too far for this cell.", "The study goes on without counting those runs of the defect, so none of the numbers below is settled. That leaves no calculated state at a charge of +2, though one there may be stable. It may lie far lower, so any formation energy below may be far too high, and any charge beyond those that were calculated is a guess. As the Fermi level rises through the gap, the defect's charge goes from +1 to 0, then −1. (+1/0) lies 3.37 eV above the valence-band top and 1.82 eV below the conduction-band bottom. (0/−1) lies 4.55 eV above the valence-band top and 0.64 eV below the conduction-band bottom.", "At a charge of +1, with one unpaired electron and 98% of the atoms' spin on one Ce, it has 5 H at 2.05 to 2.47 Å, where Zn had 4 H at 1.65 Å, and lies 0.8 Å off the site, and 3 H atoms have moved 0.9 to 1.1 Å off their sites. At a charge of 0, with two unpaired electrons and 88% of the atoms' spin on one Ce, it has 4 H at 2.15 to 2.29 Å, where Zn had 4 H at 1.65 Å, and lies 0.7 Å off the site, and 3 H atoms have moved 0.8 to 1.0 Å off their sites. At a charge of −1, with three unpaired electrons and 77% of the atoms' spin on one Ce, it has 4 H at 2.15 to 2.37 Å, where Zn had 4 H at 1.65 Å, and lies 0.8 Å off the site, and 2 H atoms have moved 0.8 to 1.0 Å off their sites.", "Formation energy, not settled: 3.58 eV with the Fermi level in mid-gap (0.98 eV at the valence-band top and 3.71 eV at the conduction-band bottom), with chemical potentials, counted from the elements at 0 K, of −2.02 eV for Ce and −0.09 eV for Zn, in equilibrium with elemental Rb, solid CeZn₁₁ from the Materials Project and solid RbZn₁₃ from the Materials Project. By these energies the crystal can't form from H₂ at 1000 K and 1 bar (−0.71 eV for H), so the growth that needs the least of that gas is taken, whether or not it is the best.", "At a charge of 0 the defect can capture a hole from the valence-band top, which frees 3.37 eV. Its luminescence isn't settled, since its levels aren't, so these numbers are only for information. The atoms then move, by 3.1 amu^½ Å in mass-weighted distance, and give 0.58 eV to phonons, so the emission peaks at 2.79 eV. Of that relaxation, 0.35 eV is the correction for the cell's size, mostly for the ions' polarisation beyond it. The motion and its forces are only those within the cell. By the forces that set off that motion, the phonons' mean energy is 99 meV, and so the Huang–Rhys factor is 5.8. That makes the band 0.57 eV wide at half its height in the cold, and 0.58 eV at 300 K. The two states' parabolas cross 3.3 eV up, which is the classical barrier to capture without light. Any error in HSE06's gap passes into these energies.", "At a charge of +2 and −2 at least one starting structure didn't settle, or rearranged the whole cell, and is left out. Where Ce has a partly filled d or f shell, its levels are less sure, since r²SCAN misplaces such a shell. Spin–orbit coupling is left out, though it is strong in the f shell of Ce.", "These further numbers aren't settled. A state at a charge of +2 isn't counted, since the whole cell rearranged. If it is counted, then by r²SCAN's own states, at +2, +1, 0, −1, −2, −3 and −4, (+2/+1) lies 1.58 eV above the valence-band top."]}, "run_times": {"this_property": ["Our DFT code, r²SCAN single point (28 atoms, 24 k-points): 13 s on 4 vCPUs (AMD EPYC).", "Our DFT code, HSE06 single point with band energies (28 atoms, 18 k-points, bands at 4 k-points): 2.6 min on 16 vCPUs (AMD EPYC).", "Our DFT code, r²SCAN single point with band energies (28 atoms, 54 k-points, bands at 4 k-points): 7 s on 16 vCPUs (AMD EPYC).", "Our DFT code, r²SCAN DFPT Γ-point phonons, permittivity and Born charges with their ground state (28 atoms, 24 k-points, further k-points of its own for the field's response): 58 s on 16 vCPUs (AMD EPYC).", "pydefect, finite-size charge corrections, 42 runs: 1 to 5 s each on 4 vCPUs, summing to 1.7 min.", "Its runs, timed or not, include those on the perfect crystal, and any on an element, but not those behind its hull of competing phases."]}}